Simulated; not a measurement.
{"formula": "Tc2Ru5Ir", "space_group": "Amm2", "property": "electric field gradients and quadrupole couplings", "method": {"name": "r²SCAN", "program": "dft", "known_error": "These runs use's own PAW data, which differ from the ground state's."}, "notes": ["The gradients are for atoms at rest. Vzz is the tensor's principal value of largest size. A coupling is the size of eQVzz/h, for the isotope's tabulated quadrupole moment Q (Stone, IAEA, INDC(NDS)-0833, 2021). A site's number counts its element's sites in the structure's order.", "Spin–orbit coupling is left out, which can move the gradients at and beside Ir. In our tests it moved some heavy elements' by next to nothing, and Bi's in Bi₂Se₃ by over half."], "values": {"sites": {"Tc1": {"Vzz_1e21_V_per_m2": -2.36, "asymmetry": 0.05, "isotope": "99Tc", "quadrupole_coupling_size_MHz": 7.37, "highest_NQR_line_MHz": 1.23}, "Tc2": {"Vzz_1e21_V_per_m2": -2.04, "asymmetry": 0.05, "isotope": "99Tc", "quadrupole_coupling_size_MHz": 6.36, "highest_NQR_line_MHz": 1.06}, "Ru1": {"Vzz_1e21_V_per_m2": -2.49, "asymmetry": 0.02, "isotope": "101Ru", "quadrupole_coupling_size_MHz": 27.7, "highest_NQR_line_MHz": 8.32}, "Ru2": {"Vzz_1e21_V_per_m2": -2.4, "asymmetry": 0.19, "isotope": "101Ru", "quadrupole_coupling_size_MHz": 26.7, "highest_NQR_line_MHz": 7.95}, "Ru3": {"Vzz_1e21_V_per_m2": -2.25, "asymmetry": 0.09, "isotope": "101Ru", "quadrupole_coupling_size_MHz": 25.0, "highest_NQR_line_MHz": 7.48}, "Ir": {"Vzz_1e21_V_per_m2": -4.86, "asymmetry": 0.16, "Vzz_axis": "along a", "isotope": "191Ir", "quadrupole_coupling_size_MHz": 96.0, "highest_NQR_line_MHz": 48.2}}}, "structure": {"cell": {"a": 4.292, "b": 5.437, "c": 9.399}, "sites": [["Tc", "2a", 0, 0, 0], ["Tc", "2b", 0.5, 0, 0.3308], ["Ru", "2a", 0, 0, 0.4976], ["Ru", "4d", 0, 0.2476, 0.2478], ["Ru", "4e", 0.5, 0.2481, 0.0817], ["Ir", "2b", 0.5, 0, 0.8317]], "relaxed_in": "r²SCAN", "starting_structure": "a guess, made by putting other elements into another crystal's structure, and relaxing or resizing it with learned potentials"}, "ground_state": {"method": "r²SCAN", "program": "dft", "energy_above_hull_meV_per_atom": 0, "magnetic_order": "none"}, "notes_on_the_results": {"notes": ["By Löwdin's projections in the DFT code, Ir's d orbitals hold 7.81 electrons, and dxy + dx²−y² − (dxz + dyz)/2 − dz² is +0.01, with z along the axis of Vzz. These counts move charge from anions to cations, so they compare only between sites with like neighbours, and to about 0.03 electron. A positive imbalance makes Vzz more positive, but uneven p orbitals, which aren't counted, often outweigh it.", "The gradient at Ir is less sure than the known error says.", "At Tc1, Tc2, Ru1, Ru2 and Ru3, a coarser mesh of k-points may change the gradient by up to a quarter, or by 0.04 × 10²¹ V/m² where it is small."]}, "run_times": {"this_property": ["r²SCAN single point with electric field gradients (8 atoms, 3,510 k-points): 81 s on 4 vCPUs (Intel Xeon).", "r²SCAN single point with electric field gradients on a coarser k-mesh as a check (8 atoms, 1,872 k-points): 2.1 min on 4 vCPUs (Intel Xeon).", "r²SCAN single point (8 atoms, 864 k-points): 1.8 min on 4 vCPUs (Intel Xeon).", "Together these used 21 vCPU-minutes."]}}